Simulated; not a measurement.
{"formula": "Zr2Pd2In", "space_group": "P4/mbm", "property": "relaxed structure and formation energy", "method": {"name": "r²SCAN", "program": "dft", "known_error": "On alloys and other crystals with few anions or none in our tests, it missed measured formation enthalpies by 0.05 eV per atom and volumes by 1.5% on average. Its competing phases and elements may have used any of our builds. Put on one zero, their energies agreed within 0.13 meV per atom in nine of ten, but about one magnetic run in fifty ended in another state."}, "notes": ["A learned potential took the relaxation's first steps, and DFT finished it. No distortion of lower symmetry was looked for, except any that an order of spins or orbitals brings, so the crystal may be unstable against one.", "The hull is built from a list of measured and predicted phases of these elements, in the same method. Most of those were relaxed by a learned potential and then loosely by DFT, which in a few left the potential's cell as it was.", "In our tests the cohesive energies of 22 transition metals missed by 0.4 eV per atom on average, and a compound carries its elements' errors in proportion.", "The states at the Fermi level are averaged over about 0.1 eV.", "The formation energy is relative to ω-Zr (lower in r²SCAN than its usual form), fcc Pd (ferromagnetic in r²SCAN, unlike the real metal; the moments lower that metal by about 10 meV per Pd atom) and tetragonal In."], "values": {"formation_energy_eV_per_atom": -0.717, "energy_above_hull_meV_per_atom": 9, "cohesive_energy_eV_per_atom": 5.11, "band_gap_eV": 0.0, "states_at_fermi_level_per_eV_per_atom": 0.54, "unenhanced_sommerfeld_coefficient_mJ_per_K2_per_mol_of_atoms": 1.26, "density_g_per_cm3": 8.77, "volume_Å3_per_atom": 19.32, "magnetic_order": "none", "dimensions_of_bonding": 3, "is_polar": false, "nearest_neighbours_Å": {"Pd–Pd": 2.74, "Zr–Pd": 2.74, "Pd–In": 2.96}, "neighbours": {"Zr": "6 Pd (2 at 2.74 and 4 at 2.84 Å), 4 In at 3.27 Å and 2 Zr at 3.41 Å", "Pd": "1 Pd at 2.74 Å, 6 Zr (2 at 2.74 and 4 at 2.84 Å) and 2 In at 2.96 Å", "In": "4 Pd at 2.96 Å, 8 Zr at 3.27 Å and 2 In at 3.41 Å"}, "lowest_mixture_of_other_formulas": [{"formula": "ZrPdIn", "space_group": "P-62c", "share_of_atoms": 0.6, "formation_energy_eV_per_atom": -0.683, "structure_is_from": "our own calculations"}, {"formula": "ZrPd", "space_group": "Cmcm", "share_of_atoms": 0.4, "formation_energy_eV_per_atom": -0.68, "structure_is_from": "the Materials Project"}], "energy_above_that_mixture_meV_per_atom": -36}, "structure": {"cell": {"a": 7.523, "c": 3.414}, "sites": [["Zr", "4g", 0.1701, 0.6701, 0], ["Pd", "4h", 0.3714, 0.8714, 0.5], ["In", "2b", 0, 0, 0.5]], "relaxed_in": "r²SCAN", "before_relaxation": {"source": "a calculated one from the Open Quantum Materials Database", "space_group": "P4/mbm", "cell": {"a": 7.569, "c": 3.421}, "sites": [["Zr", "4g", 0.1702, 0.6702, 0], ["Pd", "4h", 0.3715, 0.8715, 0.5], ["In", "2b", 0, 0, 0.5]]}}, "notes_on_the_results": {"notes": ["The crystal lies 9 meV per atom above another structure of this formula, one from the Materials Project in space group P4_2/mnm. That structure has a formation energy of −0.726 eV per atom and 19.2 Å³ per atom, and is listed with 20 atoms in its primitive cell. On its own mesh of k-points, that structure's gap is zero in r²SCAN. The Materials Project or the COD lists a sample in that space group.", "The relaxed crystal is itself among the listed phases, one built by analogy with a form of Hf₂Pd₂In.", "No lower state came from starting with parallel or opposed spins."]}, "run_times": {"relaxation_and_ground_state": ["The learned potential PET-MAD, first guess at the structure, which DFT may not use (10 atoms): 20 s on 4 vCPUs (AMD EPYC).", "r²SCAN single point, 9 runs (10 atoms): from 8 s (63 k-points, spin-polarised) to 26 s (160 k-points, spin-polarised, light settings) on 4 vCPUs (AMD EPYC), summing to 2.1 min.", "r²SCAN single point, 3 runs (20 atoms, 96 k-points, spin-polarised, light settings): 12 to 19 s each on 16 vCPUs (AMD EPYC), summing to 45 s.", "r²SCAN relaxation (10 atoms, 192 k-points, 4 steps): 16 s on 4 vCPUs (AMD EPYC).", "r²SCAN relaxation (10 atoms, 450 k-points, 4 steps): 10 s on 16 vCPUs (AMD EPYC).", "r²SCAN single point with band energies (10 atoms, 224 k-points, bands at 138 k-points): 11 s on 16 vCPUs (AMD EPYC).", "Together these used 28 vCPU-minutes."]}}